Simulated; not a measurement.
{"formula": "KZnAsSe3", "space_group": "P2_1/m", "property": "electric field gradients and quadrupole couplings", "method": {"name": "r²SCAN+rVV10", "program": "dft", "known_error": "In our tests on 74 crystals, 83 quadrupole couplings of various elements lay typically 10% from the measured ones, and within 25% four times in five, though small ones can be far off."}, "notes": ["The gradients are for atoms at rest. Vzz is the tensor's principal value of largest size. A coupling is the size of eQVzz/h, for the isotope's tabulated quadrupole moment Q (Stone, IAEA, INDC(NDS)-0833, 2021). A site's number counts its element's sites in the structure's order.", "The remaining notes are on the crystal's structure and ground state.", "The gap in r²SCAN+rVV10 is typically 20 to 30% too narrow, by our tests."], "caution": "Some of these results are doubtful; see the notes after them.", "values": {"sites": {"K": {"Vzz_1e21_V_per_m2": -0.89, "asymmetry": 0.01, "isotope": "39K", "quadrupole_coupling_size_MHz": 1.29, "highest_NQR_line_MHz": 0.646}, "Zn": {"Vzz_1e21_V_per_m2": 1.17, "asymmetry": 0.59, "isotope": "67Zn", "quadrupole_coupling_size_MHz": 3.46, "highest_NQR_line_MHz": 0.979}, "As": {"Vzz_1e21_V_per_m2": -9.64, "asymmetry": 0.05, "Vzz_axis": "towards a neighbouring Se", "isotope": "75As", "quadrupole_coupling_size_MHz": 72.5, "highest_NQR_line_MHz": 36.2}, "Se1": {"Vzz_1e21_V_per_m2": 9.85, "asymmetry": 0.98}, "Se2": {"Vzz_1e21_V_per_m2": 22.7, "asymmetry": 0.0}, "Se3": {"Vzz_1e21_V_per_m2": -5.76, "asymmetry": 0.18}}}, "structure": {"cell": {"a": 8.821, "b": 3.965, "c": 9.517, "beta": 107.24}, "sites": [["K", "2e", 0.2011, 0.25, 0.2447], ["Zn", "2e", 0.0895, 0.25, 0.6112], ["As", "2e", 0.6647, 0.25, 0.1166], ["Se", "2e", 0.1282, 0.25, 0.8776], ["Se", "2e", 0.5465, 0.25, 0.853], ["Se", "2e", 0.7953, 0.25, 0.4725]], "relaxed_in": "r²SCAN+rVV10", "starting_structure": "a calculated one from the Alexandria database"}, "ground_state": {"method": "r²SCAN+rVV10", "program": "dft", "energy_above_hull_meV_per_atom": 43, "magnetic_order": "none"}, "notes_on_the_results": {"notes": ["By Löwdin's projections, As's p orbital along the axis of Vzz holds 0.93 electrons, and the two across it 0.87 each on average. These counts move charge from anions to cations, so they compare only between sites with like neighbours, and to about 0.03 electron. In our tests an imbalance of under 0.2 electron followed the gradient poorly.", "Where the asymmetry is near 1, Vzz's sign and axis say little."]}, "run_times": {"this_property": ["r²SCAN+rVV10 single point with electric field gradients (12 atoms, 120 k-points): 16 s on 16 vCPUs (Intel Xeon).", "r²SCAN+rVV10 single point (12 atoms, 120 k-points): 12 s on 16 vCPUs (Intel Xeon).", "Together these used 7.5 vCPU-minutes."]}}